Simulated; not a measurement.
{"formula": "SrPtZn11", "space_group": "C2/m", "property": "plasma frequency and Fermi velocity", "method": {"name": "r²SCAN", "program": "The DFT code and BoltzTraP2 26.3.1", "known_error": "In our tests on 28 metals, its plasma frequencies missed the measured ones by 13% in the median and were mostly too high, most of all in the magnets Fe and FeSn, at 1.7 and 2.6 times the measured."}, "notes": ["BoltzTraP2 interpolated the bands from 13663 irreducible k-points. The sums over the Fermi surface are at 300 K, without spin–orbit coupling. The plasma frequency is Drude's, unscreened. All electrons are taken to have one mean free path λ, which isn't calculated. Correlations that make electrons heavier are left out."], "structure": {"cell": {"a": 5.111, "b": 12.836, "c": 6.821, "beta": 111.65}, "sites": [["Sr", "2a", 0, 0, 0], ["Pt", "2c", 0, 0, 0.5], ["Zn", "2d", 0, 0.5, 0.5], ["Zn", "4e", 0.25, 0.25, 0], ["Zn", "8j", 0.1159, 0.3822, 0.2305], ["Zn", "8j", 0.1692, 0.1772, 0.3582]], "relaxed_in": "r²SCAN", "starting_structure": "a calculated one from the Alexandria database"}, "values": {"plasma_frequency_eV": 5.3, "rms_fermi_velocity_1e5_m_per_s": 7.2, "resistivity_times_mean_free_path_1e-16_ohm_m2": 13.6, "lowest_plasma_frequency_eV": 4.47, "highest_plasma_frequency_eV": 6.26, "resistivity_times_mean_free_path_along_best_axis_1e-16_ohm_m2": 10.5, "resistivity_times_mean_free_path_along_worst_axis_1e-16_ohm_m2": 17.1}, "ground_state": {"method": "r²SCAN", "program": "dft", "energy_above_hull_meV_per_atom": 70, "magnetic_order": "none"}, "notes_on_the_results": {"notes": ["The plasma frequency is 6.26 eV at 3° from a, 5.01 at 3° from the normal to the ab plane and 4.47 along b, with a root mean square of 5.30. On their own k-mesh, these sums have 0.33 states per eV and atom at the Fermi level.", "The resistivity times λ is 10.5 × 10⁻¹⁶ Ω m² along a, 14.9 normal to the ab plane and 17.1 along b, with a harmonic mean of 13.6."]}, "run_times": {"this_property": ["r²SCAN single point with band energies, 21 runs (13 atoms, 240 k-points): from 16 s (bands at 114 k-points) to 64 s (bands at 1,952 k-points) on 16 vCPUs (AMD EPYC), summing to 14 min.", "BoltzTraP2, band interpolation and Boltzmann transport, 4 runs (13 atoms, 7 bands): from 7 s (114 irreducible k-points) to 33 s (2,215 irreducible k-points) on 4 vCPUs (AMD EPYC), summing to 63 s.", "BoltzTraP2, band interpolation and Boltzmann transport, 2 runs (13 atoms, 7 bands): 1.7 min (6,280 irreducible k-points) and 14 min (13,663 irreducible k-points) on 32 vCPUs.", "Together these used 12 vCPU-hours."]}}